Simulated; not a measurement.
{"fragment": "Ru(tmm)(CO)2", "formula": "RuC6H6O2", "abbreviations": {"tmm": "trimethylenemethane, C4H6"}, "face": "RuAl(100)", "about": "Part of a network of reactions for the thermal atomic layer deposition of RuAl on itself. The slab was cut from the crystal at rev-vdW-DF2's lattice (a = 2.993 Å), and is 8.8 Å thick, with its lowest 57% of atoms held and Al outermost. In rev-vdW-DF2 it had the lowest surface energy of 8 endings of 5 low-index faces that aren't polar, each in its smallest cell, at chemical potentials midway between those of the film's equilibria with its two neighbouring solids. In rev-vdW-DF2's tests of this slab with Cl, CO and an adatom, a finer k-mesh than the energies' moved an energy of adsorption by up to 0.02 eV (0.9%), a wider cell (where the site was the same) by 0.02 eV (0.9%), and more held layers by 0.02 eV (1.2%), where the percentages are of those energies' mean size.", "method": "Plane-wave PAW DFT. rev-vdW-DF2 made the structures and vibrations, from starts that learned potentials proposed, and r²SCAN+rVV10, optB88-vdW and RPBE are single points on those structures. optB88-vdW is close kin to rev-vdW-DF2, so their agreement shows little, and RPBE has no dispersion, so it binds large fragments too weakly. A star marks what is adsorbed. Each fragment is alone in its cell on a clean face, where a film that grows is crowded and rough. Energies are electronic, with no zero-point energy unless they say so. The slab is Al48Ru36, with its lowest 48 atoms held, in a cell of 1.07 nm² by 25 Å, with a dipole correction. Its k-mesh is 2×2 shifted for structures and 3×3 for energies, which are extrapolated from a Gaussian smearing of 0.2 eV. Each energy had a search for lower electronic states. rev-vdW-DF2's also tested for a magnet, and the other methods have spin only where it found one. Free molecules and solids were relaxed in rev-vdW-DF2 too, in cells and meshes of their own, and each method has one cutoff for them and the slab. Atoms count as bonded within 1.22 times the sum of their covalent radii plus 0.1 Å, and hollows of different stacking aren't told apart. Wavenumbers are with the slab held still, so by the reduced mass the stretch of a bond to one of its atoms is too low, by up to about half where that atom is much the lighter.", "search": "The learned potential PET-MAD relaxed 112 starts, which were made by docking it at random sites. It then tried 96 changes to the lowest. Another learned potential relaxed 144 more starts. DFT relaxed 3 of the proposed structures. Its state came from none of those searches' starts, but from a second search or a saddle's descent.", "known_errors": ["Against 9 binding energies of H, O and small molecules on Ru, Rh and Ir, derived from measurements, the mean absolute error was 0.33 eV (29% of the mean size) in rev-vdW-DF2, 0.49 (43%) in r²SCAN+rVV10, 0.33 (29%) in optB88-vdW and 0.29 (25%) in RPBE. In rev-vdW-DF2, all of them were too strong. RPBE's error is mostly that of NH₃ and two alkanes, which it binds too weakly or not at all. In rev-vdW-DF2, 7 differences between them of over 0.2 eV (0.61 on average) were 25% off, and 100% had the right sign. So rev-vdW-DF2 missed our pass mark (0.2 eV and 25%, with differences under 50% off and 85% right in sign). Trends between faces are barely tested. No measured case had a halogen, a precursor or a large ligand, or was on Mo or a compound.", "In all 26 whole reactions that were checked against tabulated enthalpies (of metal halides, carbonyls and RuO₄), all four methods put the way from the gaseous precursor to the film too far uphill, by a mean 1.6 to 1.9 eV a molecule (47% to 57% of the mean size). Their spread doesn't show this error, and how it's shared among the steps is unknown.", "A random 75 early fragments were searched again, about three times as hard and from another seed. In rev-vdW-DF2 that found a state over 0.1 eV lower (3% of a mean formation energy) in 6 of them, by at most 0.8 eV. The larger ones among them had had about 50 to 65 starts on PET-MAD, where later ones have 112."], "first_starts_that_became_something_else_on_PET-MAD": {"Ru(CH2C(CH2)CH2CO)(CO)*": 2, "Ru(CO)2* + tmm*": 1}, "formation_energy_eV": {"reaction": "Ru(solid) + 6 CH4(g) + 2 H2O(g) → Ru(tmm)(CO)2* + 11 H2(g)", "rev-vdW-DF2": 5.31, "r²SCAN+rVV10": 6.4, "optB88-vdW": 4.93, "RPBE": 6.88, "range": "1.95 eV, 33% of their mean size (1.47 eV without RPBE)", "signs": "agree"}, "in_rev-vdW-DF2": {"bonded": "Ru to 4 Al and 1 Ru; C to 1 Al (×3)", "bonds_to_the_slab_Å": {"Ru1–Al(s)": [2.46, 2.61, 2.64, 2.71], "Ru1–Ru(s)": [3.05], "C2–Al(s)": [2.16], "C6–Al(s)": [2.11], "C9–Al(s)": [2.19]}, "own_bonds_Å": {"C2–C5": 1.45, "C5–C6": 1.43, "C5–C9": 1.46, "Ru1–C12": 1.9, "C12–O13": 1.17, "Ru1–C14": 1.89, "C14–O15": 1.17}, "bader_charge_e": -3.15, "bader_charges_e": {"Ru1": -0.79, "C2": -0.53, "C5": -0.01, "C6": -0.5, "C9": -0.54, "C12": 0.7, "O13": -1.15, "C14": 0.74, "O15": -1.17}, "work_function_eV": {"clean": 3.36, "with_it": 4.57}, "d_band_centre_of_the_bonded_atoms_when_clean_eV": -1.24, "largest_move_of_a_slab_atom_Å": 0.29, "poses_and_their_eV_above_it_on_the_structures_mesh": [["Ru to 4 Al and 1 Ru; C to 1 Al (×3)", 0.0], ["Ru to 4 Al and 1 Ru; C to 1 Al (×2)", 0.11], ["Ru to 3 Al and 1 Ru; C to 1 Al (×3); O to 1 Al", 0.53]], "structure_Å": "Ru1 0.00 0.00 1.70; C2 2.84 -2.73 2.27; H3 1.78 -2.83 2.54; H4 3.46 -3.44 2.84; C5 3.34 -1.37 2.37; C6 4.76 -1.17 2.27; H7 5.13 -0.20 2.63; H8 5.38 -2.01 2.58; C9 2.49 -0.19 2.33; H10 3.01 0.71 2.68; H11 1.57 -0.33 2.97; C12 -0.72 1.47 2.66; O13 -1.27 2.28 3.30; C14 -0.79 -1.51 2.50; O15 -1.38 -2.41 2.98; Ru(s) 0.21 0.13 -1.35; Al(s) -1.86 -0.27 0.11; Al(s) -0.21 2.12 0.14; Al(s) 2.24 0.42 0.24; Al(s) 0.59 -1.92 0.03; Al(s) 3.05 -3.49 0.26; Al(s) 4.85 -1.12 0.17"}, "notes_on_the_results": {"doubts": ["It is 0.11 eV higher in rev-vdW-DF2 in the lowest pose found with no bond past the usual limit."]}, "run_times": ["a search for a fragment's poses with the learned potential PET-MAD (99 atoms): 684 s on 16 vCPUs (AMD EPYC).", "relaxations with a learned potential, and not DFT (99 atoms): 29 s on one shared H100.", "rev-vdW-DF2 relaxation of a slab, 4 runs (84 to 99 atoms): 28 to 282 s each on 16 vCPUs (AMD EPYC).", "rev-vdW-DF2 single point on a slab, with a search for lower electronic states, 3 runs (84 to 99 atoms): 19 to 842 s each on 16 vCPUs (AMD EPYC, Intel Xeon).", "r²SCAN+rVV10 single point on a slab, with a search for lower electronic states, 2 runs (84 to 99 atoms): 89 to 181 s each on 16 vCPUs (AMD EPYC, Intel Xeon).", "optB88-vdW single point on a slab, with a search for lower electronic states, 2 runs (84 to 99 atoms): 42 to 103 s each on 16 vCPUs (AMD EPYC, Intel Xeon).", "RPBE single point on a slab, with a search for lower electronic states, 2 runs (84 to 99 atoms): 21 to 37 s each on 16 vCPUs (AMD EPYC).", "rev-vdW-DF2 force constants of an adsorbate by finite differences in the DFT code, 3 runs (99 atoms): 354 to 500 s each on 16 vCPUs (AMD EPYC)."]}